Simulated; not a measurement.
{"formula": "Cs3Sm2AcSe6", "space_group": "C2/m", "property": "band gap", "method": {"name": "HSE06, without phonons or spin–orbit coupling, but for the values that name the coupling", "program": "our DFT code", "known_error": "In our tests on six semiconductors with 4f electrons in the core, HSE06's gap was narrower than the measured one, mostly an edge of absorption, by 0.35 eV on average and by up to 0.6."}, "notes": ["HSE06's band edges were sought on its k-mesh, at points where the ground state's bands lie at or near their edges, and where its own levels pointed to a narrower gap. So a place that symmetry doesn't fix is usually taken from those bands, and is only rough.", "Real 4f levels can lie within the gap, and absorb light below it.", "Coordinates of k are in the reciprocal axes of the conventional cell.", "The remaining notes are on the crystal's structure and ground state.", "Sm is calculated as trivalent, with its 4f electrons held in the core, so their moment and levels are left out. Its PAW file is pslibrary's, regenerated with an added f projector that was set by agreement with VASP.", "Sm's empty 4f level may really lie below the conduction band, and narrow the gap.", "The ground state's values with spin–orbit coupling are our DFT code's without it, plus the changes that VASP finds in r²SCAN, since our DFT code can't add it with our PAW files that hold 4f electrons in the core."], "caution": "The crystal's structure or ground state is in some doubt; see the notes after the results.", "values": {"band_gap_eV": 2.79, "gap_type": "indirect", "valence_top_at": "Γ", "conduction_bottom_at": "zone-boundary point k = (0, 1, 0)", "least_direct_gap_eV": 3.08, "least_direct_gap_at": "near k = (0.5, 0.34, −0.49)", "band_gap_with_spin_orbit_eV": 2.63, "least_direct_gap_with_spin_orbit_eV": 2.99}, "structure": {"cell": {"a": 7.611, "b": 13.182, "c": 8.717, "beta": 106.94}, "sites": [["Cs", "2a", 0, 0, 0], ["Cs", "4g", 0, 0.3363, 0], ["Sm", "4h", 0, 0.1669, 0.5], ["Ac", "2d", 0, 0.5, 0.5], ["Se", "4i", 0.2157, 0, 0.6917], ["Se", "8j", 0.2386, 0.3259, 0.6932]], "relaxed_in": "r²SCAN+rVV10", "starting_structure": "a calculated one from the Alexandria database"}, "ground_state": {"method": "r²SCAN+rVV10", "program": "our DFT code", "energy_above_hull_meV_per_atom": 8, "band_gap_eV": 2.3, "band_gap_with_spin_orbit_eV": 2.14, "magnetic_order_without_4f_moments": "none"}, "notes_on_the_results": {"notes": ["The gap with spin–orbit coupling is HSE06's, less the 0.16 eV that the coupling takes from the gap in VASP's r²SCAN on this structure. That is only an estimate, and may be too wide, since VASP's band edges weren't searched for. The least direct gap with it is estimated in the same way. The coupling can't be added in our DFT code, since our PAW files with 4f electrons in the core are only scalar-relativistic.", "The remaining notes are on the crystal's structure and ground state.", "The ground state's band edges weren't searched for again with spin–orbit coupling, so its gap with that may be too wide."]}, "run_times": {"this_property": ["Our DFT code, HSE06 single point with band energies (12 atoms, 3×3×3 k-mesh, bands at 7 k-points): 4.4 min on 32 vCPUs (Intel Xeon)."]}}